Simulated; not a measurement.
{"formula": "Ba3SmRu2O9", "space_group": "P6_3/mmc", "property": "Bader charges", "method": {"name": "r²SCAN, with Bader's analysis of the density", "program": "our DFT code", "known_error": "In our tests on ten compounds of lanthanides with 4f in the core, our DFT code's charge on the lanthanide was 0.03 to 0.08 e higher than VASP's, and no other element's differed by more."}, "notes": ["Sites are numbered by element in the order of the structure's list, and are given only where an element's atoms differ by 0.05 e or more.", "A Bader charge is not an oxidation state: in a salt it's usually smaller, and in an alloy it also counts how the atoms share the space.", "Our own script averages the atoms' charges, and gives any maximum of the density on a bond between two like atoms of a non-metal or metalloid to those atoms.", "The remaining notes are on the crystal's structure and ground state.", "Sm is calculated as trivalent, with its 4f electrons held in the core, so their moment and levels are left out. Its PAW file is pslibrary's, regenerated with an added f projector that was set by agreement with VASP.", "Sm's empty 4f level may really lie below the conduction band, and narrow the gap.", "r²SCAN can choose the wrong magnetic order, or give one to a crystal that really has none."], "caution": "The crystal's structure or ground state is in some doubt; see the notes after the results.", "structure": {"cell": {"a": 5.942, "c": 14.7}, "sites": [["Ba", "2b", 0, 0, 0.25], ["Ba", "4f", "1/3", "2/3", 0.1032], ["Sm", "2a", 0, 0, 0], ["Ru", "4f", "1/3", "2/3", 0.6632], ["O", "6h", 0.5108, 0.0216, 0.25], ["O", "12k", 0.1771, 0.3542, 0.5917]], "relaxed_in": "r²SCAN", "starting_structure": "a measured one from the Crystallography Open Database"}, "values": {"mean_charges_e": {"Ba": 1.61, "Sm": 2.15, "Ru": 1.94, "O": -1.21}, "charges_of_unlike_sites_e": {"O1": -1.17, "O2": -1.22}, "mean_basin_volumes_Å3": {"Ba": 23.2, "Sm": 14.5, "Ru": 9.9, "O": 13.4}}, "ground_state": {"method": "r²SCAN", "program": "our DFT code", "energy_above_hull_meV_per_atom": 0, "magnetic_order_without_4f_moments": "antiferromagnetic"}, "notes_on_the_results": {"notes": ["The remaining notes are on the crystal's structure and ground state.", "Without a U, the gap in r²SCAN of a compound with moments on an open d shell can be several times too narrow.", "The ground state leaves out spin–orbit coupling, which is strong on Ru, and can change or remove the moments, and with them the order and any gap."]}, "run_times": {"this_property": ["Our DFT code, r²SCAN single point with Bader charges (60 atoms, 72 k-points, spin-polarised): 3.6 min on 16 vCPUs (AMD EPYC)."]}}